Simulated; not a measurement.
{"formula": "KUVO6", "space_group": "P2_1/c", "property": "elastic stiffness", "method": {"name": "r²SCAN, from the stresses under strains of about 1% with the atoms relaxed, at 0 K", "program": "dft", "known_error": "In our tests of r²SCAN on semiconductors and insulators without moments, the bulk modulus was typically 6% from the measured one (167 crystals), and the shear modulus 4%, mostly too high (57)."}, "notes": ["The constants are the independent ones, in Voigt's notation, with x along a and y in the plane of a and b.", "The first three moduli are a polycrystal's, as Hill's means of Reuss's and Voigt's bounds, and they give the sound speeds and the Debye temperature. The hydrostatic bulk modulus is a single crystal's, in the limit of zero pressure. The minimum conductivity is Cahill's estimate of what vibrations alone would carry in the same solid fully disordered, at high temperature, and isn't the crystal's.", "An elastically stable crystal can still have unstable vibrations.", "The values leave out spin–orbit coupling.", "The remaining notes are on the crystal's structure and ground state.", "Where empty 5f levels set the gap, that in r²SCAN can be far narrower than a hybrid functional's, and we haven't tested it against measurement.", "With spin–orbit coupling a gap in r²SCAN is usually too narrow, so it needn't be nearer the real one than the gap without."], "caution": "Some of these results are doubtful; see the notes after them.", "structure": {"cell": {"a": 7.079, "b": 8.28, "c": 10.502, "beta": 102.88}, "sites": [["K", "4e", 0.0061, 0.1758, 0.3136], ["U", "4e", 0.4994, 0.5201, 0.683], ["V", "4e", 0.3808, 0.6446, 0.0167], ["O", "4e", 0.1542, 0.6204, 0.9505], ["O", "4e", 0.2484, 0.037, 0.1614], ["O", "4e", 0.2477, 0.0762, 0.7923], ["O", "4e", 0.3994, 0.7079, 0.1865], ["O", "4e", 0.4467, 0.6554, 0.4804], ["O", "4e", 0.5251, 0.5588, 0.9028]], "relaxed_in": "r²SCAN", "starting_structure": "a calculated one from the Materials Project"}, "values": {"bulk_modulus_GPa": 39.0, "shear_modulus_GPa": 17.9, "young_modulus_GPa": 46.6, "poisson_ratio": 0.3, "elastically_stable": true, "elastic_constants_GPa": {"C11": 42.2, "C12": 29.3, "C13": 24.0, "C22": 99.8, "C23": 45.5, "C33": 101, "C44": 36.8, "C55": 13.1, "C66": 11.4, "C15": -7.2, "C25": -11.5, "C35": -22.1, "C46": -7.4}, "density_g_per_cm3": 4.69, "hydrostatic_bulk_modulus_GPa": 29.0, "bulk_modulus_bounds_GPa": [29.0, 49.0], "shear_modulus_bounds_GPa": [14.0, 21.9], "universal_anisotropy_index": 3.5, "bulk_over_shear_modulus": 2.17, "young_moduli_along_x_y_z_GPa": [31.9, 69.9, 55.3], "linear_compressibilities_along_x_y_z_per_TPa": [21.3, 2.59, 10.7], "longitudinal_sound_speed_km_per_s": 3.66, "transverse_sound_speed_km_per_s": 1.95, "mean_sound_speed_km_per_s": 2.18, "debye_temperature_K": 254, "minimum_lattice_thermal_conductivity_W_per_m_K": 0.65}, "ground_state": {"method": "r²SCAN", "program": "dft", "energy_above_hull_meV_per_atom": 9, "magnetic_order": "none"}, "notes_on_the_results": {"notes": ["The crystal is so anisotropic that its polycrystal's moduli are only a rough guide.", "The remaining notes are on the crystal's structure and ground state.", "The crystal lies 9 meV per atom above another structure of this formula, one from the Materials Project in space group P2_1/c too but with its atoms arranged differently.", "The ground state's band edges weren't searched for again with spin–orbit coupling, so its gap with that may be too wide."]}, "run_times": {"this_property": ["r²SCAN relaxation in a fixed cell for the elastic constants, 9 runs (36 atoms, 36 k-points): from 30 s (4 steps) to 1.9 min (7 steps) on 16 vCPUs (Intel Xeon), summing to 10 min."]}}